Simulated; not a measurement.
{"formula": "CePtSi2", "space_group": "Cmcm", "property": "a calculation that gave no result", "of": {"calculation": "small strains"}, "method": {"name": "small strains, for the crystal as relaxed in r²SCAN", "program": "The DFT code for the ground state"}, "notes": ["The remaining notes are on the crystal's structure and ground state.", "r²SCAN leaves the 4f electron of trivalent Ce at the Fermi level, which can make an insulator a metal. A partly filled 4f shell has several states in r²SCAN, and a calculation can end in one that is up to 0.1 eV per atom above the lowest.", "r²SCAN can give a metal moments that are too large, or that the real one lacks, and can choose the wrong order."], "structure": {"cell": {"a": 4.294, "b": 16.749, "c": 4.235}, "sites": [["Ce", "4c", 0, 0.1043, 0.25], ["Pt", "4c", 0, 0.3201, 0.25], ["Si", "4c", 0, 0.4643, 0.25], ["Si", "4c", 0, 0.7509, 0.25]], "relaxed_in": "r²SCAN", "starting_structure": "a measured one from the Crystallography Open Database"}, "ground_state": {"method": "r²SCAN", "program": "dft", "energy_above_hull_meV_per_atom": 0, "magnetic_order": "antiferromagnetic"}, "notes_on_the_results": {"notes": ["A strained cell's electrons did not reach self-consistency."]}, "run_times": {"this_calculation": ["r²SCAN relaxation in a fixed cell for the elastic constants, with its SCF unconverged, 6 runs (16 atoms, 486 k-points, spin-polarised): 15 to 28 min each on 16 vCPUs (AMD EPYC), summing to 1.9 h.", "r²SCAN relaxation in a fixed cell for the elastic constants, 2 runs (16 atoms, 486 k-points, spin-polarised): 37 min (5 steps) and 58 min (7 steps) on 16 vCPUs (AMD EPYC).", "Together these used 56 vCPU-hours."]}}